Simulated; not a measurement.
{"formula": "MoNi4", "space_group": "I4/m", "property": "electric field gradients and quadrupole couplings", "method": {"name": "r²SCAN", "program": "our DFT code", "known_error": "In our tests on 74 crystals, 83 quadrupole couplings of various elements lay typically 10% from the measured ones, and within 25% four times in five, though small ones can be far off."}, "notes": ["The gradients are for atoms at rest. Vzz is the tensor's principal value of largest size. A coupling is the size of eQVzz/h, for the isotope's tabulated quadrupole moment Q (Stone, IAEA, INDC(NDS)-0833, 2021).", "The gradient at Ni is less sure than the known error says. In our repeats of gradients over 0.3 × 10²¹ V/m² that passed our other checks, our DFT code's and VASP's sizes differed by over a quarter at 17 of 48 sites of Ni and 12 of 44 of Ir, against 4% of all others."], "caution": "Some of these results are doubtful; see the notes after them.", "values": {"sites": {"Mo": {"Vzz_1e21_V_per_m2": -1.58, "asymmetry": 0.0, "Vzz_axis": "along c", "isotope": "95Mo", "quadrupole_coupling_size_MHz": 0.841, "highest_NQR_line_MHz": 0.252}, "Ni": {"Vzz_1e21_V_per_m2": -1.82, "asymmetry": 0.53, "isotope": "61Ni", "quadrupole_coupling_size_MHz": 7.15, "highest_NQR_line_MHz": 3.74}}}, "structure": {"cell": {"a": 5.673, "c": 3.52}, "sites": [["Mo", "2a", 0, 0, 0], ["Ni", "8h", 0.1988, 0.4008, 0]], "relaxed_in": "r²SCAN", "starting_structure": "a measured one from the Crystallography Open Database"}, "ground_state": {"method": "r²SCAN", "program": "our DFT code", "energy_above_hull_meV_per_atom": 6, "magnetic_order": "none"}, "notes_on_the_results": {"notes": ["By Löwdin's projections, Mo's d orbitals hold 5.43 electrons, and dxy + dx²−y² − (dxz + dyz)/2 − dz² is −0.02, with z along the axis of Vzz. These counts move charge from anions to cations, so they compare only between sites with like neighbours, and to about 0.03 electron. A positive imbalance makes Vzz more positive, but uneven p orbitals, which aren't counted, often outweigh it.", "At Ni, a coarser mesh of k-points may change the gradient by up to a quarter, or by 0.04 × 10²¹ V/m² where it is small."]}, "run_times": {"this_property": ["Our DFT code, r²SCAN single point with electric field gradients (5 atoms, 6,912 k-points): 11 s on 16 vCPUs (AMD EPYC).", "Our DFT code, r²SCAN single point with electric field gradients (5 atoms, 4,000 k-points): 23 s on 4 vCPUs (AMD EPYC).", "Our DFT code, r²SCAN single point (5 atoms, 1,440 k-points): 13 s on 4 vCPUs (AMD EPYC).", "Together these used 5.3 vCPU-minutes."]}}